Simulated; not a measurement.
{"formula": "Rb2NaLaBr6", "space_group": "P2_1/c", "property": "orbital make-up of the electronic states", "method": {"name": "r²SCAN+rVV10, with Löwdin's projections of the states", "program": "our DFT code", "known_error": "In our tests on 61 crystals, our DFT code and VASP agreed within 0.05 eV on a centre and 1 point on a share nine times in ten, but another choice of orbitals often changes a share by 10 to 60% of itself, and typically moves a centre by 0.1 eV, or by 0.3 for an early metal's d and 0.7 for a metal's p."}, "notes": ["Our DFT code projects the states on free atoms' orbitals, made orthogonal by Löwdin's method, and our own script averages over energy, so counts and shares are approximate.", "A shell's centre is the mean energy of the middle 80% of its filled states, over all its element's atoms, and its marks are the means around their 10% and 90% points. Its count includes its share of the bonds, so a formally empty shell has one too.", "Energies are from the valence-band top, and states are counted down to −12 eV, or −17 for Rb 4p, La 5d and Br 4p. A shell may have gaps between its marks, so its centre is a mean and needn't be a level. Weight in a distant band can pull a mark far out, and the centre too.", "The shares of the highest filled and the lowest empty state are means over any states that are degenerate with them. Those within 0.3 eV can differ, since a flatter band nearby can outweigh that state.", "The rest of the states lies in shells that aren't named, such as most elements' outer s, or in no orbital, as between the atoms. Most metals' empty p shells aren't projected on, so their neighbours' counts and shares take in part of that weight.", "The d shell of La is wide enough to take in part of the neighbours' states, so its weight in the filled states can be too high.", "The f shell of La is empty in the free atom, so its count is mixed in from other states, and its weight in the filled states depends much on the projection.", "r²SCAN puts the empty f levels of La too low, so their share of the lowest empty states can be too high.", "These states are calculated without spin–orbit coupling, which would split Br 4p and Rb 4p.", "The remaining notes are on the crystal's structure and ground state.", "The gap of a halide in r²SCAN+rVV10 is typically 25 to 35% too narrow, by our tests."], "values": {"filled_shells": {"Rb 4p": {"electrons_per_atom": 6.0, "centre_eV": -8.7, "lower_mark_eV": -8.7, "upper_mark_eV": -8.7}, "La 5d": {"electrons_per_atom": 1.6, "centre_eV": null, "lower_mark_eV": null, "upper_mark_eV": -0.7}, "La 4f": {"electrons_per_atom": 0.2, "centre_eV": -0.4, "lower_mark_eV": -1.0, "upper_mark_eV": -0.1}, "Br 4p": {"electrons_per_atom": 5.6, "centre_eV": -0.72, "lower_mark_eV": -1.6, "upper_mark_eV": -0.1}}, "shares_within_0.3_eV_of_the_valence_band_top_percent": {"Br 4p": 97, "La 4f": 1, "the rest": 1}, "shares_within_0.3_eV_of_the_conduction_band_bottom_percent": {"La 4f": 97, "Br 4p": 1, "the rest": 1}, "shares_of_the_highest_filled_state_percent": {"Br 4p": 98, "La 4f": 1, "the rest": 1}, "shares_of_the_lowest_empty_state_percent": {"La 4f": 99, "the rest": 1}}, "structure": {"cell": {"a": 7.684, "b": 8.223, "c": 13.498, "beta": 123.81}, "sites": [["Rb", "4e", 0.2207, 0.0789, 0.749], ["Na", "2a", 0, 0, 0], ["La", "2d", 0.5, 0, 0.5], ["Br", "4e", 0.1402, 0.1938, 0.4521], ["Br", "4e", 0.2645, 0.697, 0.4532], ["Br", "4e", 0.3435, 0.0202, 0.2475]], "relaxed_in": "r²SCAN+rVV10", "starting_structure": "a calculated one from the Alexandria database"}, "ground_state": {"method": "r²SCAN+rVV10", "program": "our DFT code", "energy_above_hull_meV_per_atom": 39, "magnetic_order": "none"}, "notes_on_the_results": {"notes": ["Part of La 5d lies far down, among the s bands, which pull its lower mark down to −12.7 eV, and can pull its centre too, which comes out at −2.39 eV, so neither is given as a value.", "The highest energy at which Rb 4p holds most of the states is −8.65 eV, and the next band begins 6.60 eV above that."]}, "run_times": {"this_property": ["Our DFT code, r²SCAN+rVV10 single point with density of states (20 atoms, 36 k-points, 280-point k-mesh for the density of states): 34 s on 16 vCPUs (AMD EPYC)."]}}